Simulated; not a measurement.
{"formula": "LaIr4Si2", "space_group": "P4_2/mnm", "property": "plasma frequency and Fermi velocity", "method": {"name": "r²SCAN", "program": "The DFT code and BoltzTraP2 26.3.1", "known_error": "In our tests on 28 metals, its plasma frequencies missed the measured ones by 13% in the median and were mostly too high, most of all in the magnets Fe and FeSn, at 1.7 and 2.6 times the measured."}, "notes": ["BoltzTraP2 interpolated the bands from 612 irreducible k-points. The sums over the Fermi surface are at 300 K, without spin–orbit coupling. The plasma frequency is Drude's, unscreened. All electrons are taken to have one mean free path λ, which isn't calculated. Correlations that make electrons heavier are left out."], "structure": {"cell": {"a": 7.696, "c": 3.846}, "sites": [["La", "2a", 0, 0, 0], ["Ir", "8i", 0.1616, 0.5759, 0], ["Si", "4f", 0.2721, 0.2721, 0]], "relaxed_in": "r²SCAN", "starting_structure": "a calculated one from the Alexandria database"}, "values": {"plasma_frequency_eV": 3.46, "rms_fermi_velocity_1e5_m_per_s": 3.92, "resistivity_times_mean_free_path_1e-16_ohm_m2": 17.9, "lowest_plasma_frequency_eV": 2.85, "highest_plasma_frequency_eV": 4.44, "resistivity_times_mean_free_path_along_best_axis_1e-16_ohm_m2": 10.5, "resistivity_times_mean_free_path_along_worst_axis_1e-16_ohm_m2": 27.6}, "ground_state": {"method": "r²SCAN", "program": "dft", "energy_above_hull_meV_per_atom": 95, "magnetic_order": "none"}, "notes_on_the_results": {"notes": ["The plasma frequency is 2.85 eV in the ab plane and 4.44 along c, with a root mean square of 3.46. On their own k-mesh, these sums have 0.49 states per eV and atom at the Fermi level.", "The resistivity times λ is 27.6 × 10⁻¹⁶ Ω m² in the ab plane and 10.5 along c, with a harmonic mean of 17.9."]}, "run_times": {"this_property": ["r²SCAN single point with band energies, 7 runs (14 atoms, 192 k-points): from 8 s (bands at 100 k-points) to 18 s (bands at 612 k-points) on 16 vCPUs (AMD EPYC), summing to 99 s.", "BoltzTraP2, band interpolation and Boltzmann transport, 4 runs (14 atoms, 8 bands): from 3 s (240 irreducible k-points) to 7 s (612 irreducible k-points) on 4 vCPUs (AMD EPYC), summing to 18 s.", "Together these used 28 vCPU-minutes."]}}